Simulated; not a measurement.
{"formula": "Ca2BiF", "space_group": "P4/nmm", "property": "band gap under pressure", "method": {"name": "r²SCAN, from cells of slightly less and more volume with the shape and atoms relaxed, at 0 K", "program": "dft", "known_error": "In our tests of r²SCAN on nine mostly stiff crystals without moments, the gap's dE/d ln V was on average 1.0 eV from the measured one and its dE/dP 7 meV per GPa, though a soft crystal's error per GPa can be many times that."}, "notes": ["The remaining notes are on the crystal's structure and ground state.", "The ground state's two gaps alone don't show whether spin–orbit coupling has inverted the bands.", "Without spin–orbit coupling, the gap in r²SCAN of a compound of Pb, Bi or Po can be far wider than the real one, as it is in PbTe and Bi₂Te₃.", "With spin–orbit coupling a gap in r²SCAN is usually too narrow, unless the bands are inverted, so it needn't be nearer the real one than the gap without."], "caution": "Some of these results are doubtful; see the notes after them.", "structure": {"origin_choice": 2, "cell": {"a": 4.678, "c": 8.857}, "sites": [["Ca", "2a", 0.75, 0.25, 0], ["Ca", "2c", 0.25, 0.25, 0.3498], ["Bi", "2c", 0.25, 0.25, 0.7162], ["F", "2c", 0.25, 0.25, 0.0825]], "relaxed_in": "r²SCAN", "starting_structure": "a calculated one from the Alexandria database"}, "values": {"gap_slope_with_pressure_meV_per_GPa": -37.7, "gap_slope_with_log_volume_eV": 1.79, "least_direct_gap_slope_with_log_volume_eV": 1.8, "hydrostatic_bulk_modulus_GPa": 47.5}, "ground_state": {"method": "r²SCAN", "program": "dft", "energy_above_hull_meV_per_atom": 63, "band_gap_eV": 1.08, "band_gap_with_spin_orbit_eV": 0.55, "magnetic_order": "none"}, "notes_on_the_results": {"notes": ["With 2% less and more volume (steps of 0.02 in ln V), and the shape and atoms relaxed, the pressure changes by +0.99 and −0.91 GPa, which is a bulk modulus of 47.5 GPa. Each 1% of volume changes a by 0.36% and c by 0.28%.", "The r²SCAN gap changes by −36 meV when squeezed and by +35 meV when stretched, so dE/d ln V is 1.79 eV and dE/dP is −37.7 meV per GPa.", "The gap stays direct, so the least direct gap has nearly the same slope.", "Spin–orbit coupling may invert the bands, and these values, which leave it out, could then be far off.", "The remaining notes are on the crystal's structure and ground state.", "Another structure of this formula, one from Alexandria in space group P2_1/c, lies 49 meV per atom below the crystal."]}, "run_times": {"this_property": ["r²SCAN relaxation in a fixed cell, 5 runs (8 atoms, 192 k-points): from 8 s (2 steps) to 24 s (4 steps) on 4 vCPUs, summing to 73 s.", "r²SCAN single point with band energies, 3 runs (8 atoms, 75 k-points, bands at 31 k-points): 5 to 11 s each on 4 vCPUs, summing to 26 s.", "Together these used 6.6 vCPU-minutes."]}}